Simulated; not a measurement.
{"formula": "MgTi2MnIr2Ga2", "space_group": "P-4m2", "property": "altermagnetism and spin splitting", "method": {"name": "r²SCAN", "program": "dft", "known_error": "Its classing of a given order agreed with a second analysis for all 137 antiferromagnets in our tests, so it is as sure as the calculated order and structure."}, "notes": ["The values leave out spin–orbit coupling.", "The remaining notes are on the crystal's structure and ground state.", "r²SCAN can give a metal moments that are too large, or that the real one lacks, and can choose the wrong order."], "structure": {"cell": {"a": 4.417, "c": 6.033}, "sites": [["Mg", "1a", 0, 0, 0], ["Ti", "2g", 0, 0.5, 0.2566], ["Mn", "1c", 0.5, 0.5, 0.5], ["Ir", "1b", 0.5, 0.5, 0], ["Ir", "1d", 0, 0, 0.5], ["Ga", "2g", 0, 0.5, 0.7451]], "relaxed_in": "r²SCAN", "starting_structure": "a calculated one from the Open Quantum Materials Database"}, "values": {"is_altermagnet": false, "largest_spin_moment_within_a_sphere_μB": 3.81}, "ground_state": {"method": "r²SCAN", "program": "dft", "energy_above_hull_meV_per_atom": 35, "magnetic_order": "antiferromagnetic"}, "notes_on_the_results": {"notes": ["In the calculated order, spins are opposed in all of the Mn–Mn pairs at 4.42 Å and in all at 6.03 Å. The real crystal's pattern can be another.", "It isn't an altermagnet, since a translation takes one spin's atoms to the other's, which makes the two spins' bands the same at every k-point. None of the orders that were searched is one."]}}